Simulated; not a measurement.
{"fragment": "MoBr4", "formula": "MoBr4", "covered_by": "CH3*, 8 in the cell, or 6.5 a nm²", "face": "tetragonal MoSi₂(112)", "about": "Part of a network of reactions for the thermal atomic layer deposition of MoSi2 on itself. The slab was cut from the crystal at rev-vdW-DF2's lattice (a = 3.215, c = 7.867 Å), and is 8.3 Å thick, with its lowest 57% of atoms held and Si outermost. In rev-vdW-DF2 it had the lowest surface energy of 19 endings of 9 low-index faces that aren't polar, each in its smallest cell, at chemical potentials midway between those of the film's equilibria with its two neighbouring solids. In rev-vdW-DF2's tests of this slab with Cl, CO and an adatom, a finer k-mesh than the energies' moved an energy of adsorption by up to 0.02 eV (1.8%), a wider cell (where the site was the same) by 0.03 eV (2.3%), and more held layers by 0.09 eV (7.4%), where the percentages are of those energies' mean size. Its outer atoms shift off their symmetric places, in patterns that lie within 0.02 eV a cell of one another. The film is taken to be this form of the crystal, though it may grow in another, or be amorphous.", "method": "Plane-wave PAW DFT in our DFT code. rev-vdW-DF2 made the structures and vibrations, from starts that learned potentials proposed, and r²SCAN+rVV10, optB88-vdW and RPBE are single points on those structures. optB88-vdW is close kin to rev-vdW-DF2, so their agreement shows little. RPBE has no dispersion, so it binds large fragments too weakly, to the slab and to each other. A star marks what is adsorbed. Energies are electronic, with no zero-point energy unless they say so. PET-MAD ran with D3 dispersion. The slab is Mo24Si60, with its lowest 48 atoms held, in a cell of 1.24 nm² by 30 Å, with a dipole correction. Its k-mesh is 2×2 shifted for structures and 3×3 for energies, which are extrapolated from a Gaussian smearing of 0.2 eV. Each energy had a search for lower electronic states. rev-vdW-DF2's also tested for a magnet, and the other methods have spin only where it found one. In a bond or a structure the slab's atoms are marked (s) and the layer's (l), and z is from the slab's highest atom under the layer alone. Atoms count as bonded within 1.22 times the sum of their covalent radii plus 0.1 Å, and hollows of different stacking aren't told apart. Wavenumbers are with the slab held still, so by the reduced mass the stretch of a bond to one of its atoms is too low, by up to about half where that atom is much the lighter. The layer is held still too, so the stretch of a heavy atom's bond to one of its light atoms can be several times too low. The layer's copies are spectators, and whatever the equation names is added to them. Every structure has that same count, which stay whole on the slab but are arranged anew, and its energy is taken against the layer alone, as its own search arranged it, which needn't be the lowest way. What is added can squeeze the spectators into the rest of a small cell, which can cost more than on a wide face at this coverage. Only a metal atom that is added, bare or in a complex, may bond to spectators, and not if one of its ligands is their like. Any other bond to one counts as another species, and so as another step. Whether such a layer would form, or last at a process's temperature, isn't tested here.", "the_layer_alone_in_rev-vdW-DF2": {"copies_by_their_bonds": {"C to 1 Si": 7, "C to 1 Mo and 1 Si; H to 1 Mo": 1}, "it_rebuilds_the_face": "It moves atoms of the slab by up to about 1.2 Å."}, "known_errors": ["Against 9 binding energies of H, O and small molecules on Ru, Rh and Ir, derived from measurements, the mean absolute error was 0.33 eV (29% of the mean size) in rev-vdW-DF2, 0.49 (43%) in r²SCAN+rVV10, 0.33 (29%) in optB88-vdW and 0.29 (25%) in RPBE. In rev-vdW-DF2, all of them were too strong. RPBE's error is mostly that of NH₃ and two alkanes, which it binds too weakly or not at all. In rev-vdW-DF2, 7 differences between them of over 0.2 eV (0.61 on average) were 25% off, and 100% had the right sign. So rev-vdW-DF2 missed our pass mark (0.2 eV and 25%, with differences under 50% off and 85% right in sign). Trends between faces are barely tested. No measured case had a halogen, a precursor or a large ligand, or was on Mo or a compound.", "In all 26 whole reactions that were checked against tabulated enthalpies (of metal halides, carbonyls and RuO₄), all four methods put the way from the gaseous precursor to the film too far uphill, by a mean 1.6 to 1.9 eV a molecule (47% to 57% of the mean size). Their spread doesn't show this error, and how it's shared among the steps is unknown.", "That check is of clean faces. Among spectators only two values were checked, water's binding among O on Ru and CO's barrier to burning among O on Rh (with 0.44 of a layer, against the measured 0.5), and the mean absolute error was 0.18 eV (20% of the mean size) in rev-vdW-DF2, 0.33 (37%) in r²SCAN+rVV10, 0.18 (21%) in optB88-vdW and 0.27 (30%) in RPBE. These are too few for a pass.", "A lower arrangement may exist. A fragment that is no step's reactant has seldom had such a start.", "Of 161 random states and tops on covered faces, a search twice as long from another seed found one lower by over 0.1 eV for 29 (18%), by 1.12 eV at most, and only a higher one for 25. It found one for 1 of the 2 that had none.", "In 14 random cases with no spin in the narrower cells, VASP's r²SCAN+rVV10 gave the saddles' heights over their two ends within 0.008 eV of this program's on average (1.0% of their mean size), and 0.04 eV at worst."], "search": "The learned potential PET-MAD relaxed 112 starts, and then 160 changes to the lowest. The starts brought the free molecule down onto the layer or into a hole in it, or took its poses from the clean face, so a lower form may lie behind a barrier. Some were set aside, as one of the slab's atoms left its site (18 starts); two spectators came within bonding distance (1 start). Another learned potential relaxed the lowest again. DFT relaxed 6 of the proposed structures.", "reaction": "MoBr4(g) → MoBr4*", "its_energy_eV": {"covered": {"rev-vdW-DF2": -0.12, "r²SCAN+rVV10": -0.12, "optB88-vdW": -0.35, "RPBE": 0.71, "range": "1.06 eV, 326% of their mean size (0.23 eV without RPBE)", "signs": "differ, but only by RPBE's"}, "clean": {"rev-vdW-DF2": -2.99, "r²SCAN+rVV10": -3.01, "optB88-vdW": -2.96, "RPBE": -1.37}}, "rise_from_the_clean_face_eV": {"rev-vdW-DF2": 2.87, "r²SCAN+rVV10": 2.89, "optB88-vdW": 2.62, "RPBE": 2.08, "range": "0.81 eV, 31% of their mean size (0.27 eV without RPBE)", "signs": "agree"}, "entrance": {"about": "A rough estimate of what it costs to get through the layer. PET-MAD pressed the molecule through the layer onto the slab and lifted it off in several ways, and DFT relaxed only the highest point of the lowest one or two, with the height of its centre held and springs that keep its bonds from stretching far, which can raise it. A point whose layer then moved by over 0.8 Å is passed over, so the easiest way in may be lower. It lay 2.8 Å from the slab. That is no saddle, it includes any rearranging of the layer, and the factor has no entropy. In rev-vdW-DF2 it takes 0.8 eV/Å to hold it there, so it's on a steep slope, and the top lies elsewhere. The layer moved by up to 0.4 Å in that relaxation, so a point further in may lie higher.", "above_the_free_molecule_eV": {"rev-vdW-DF2": 0.45, "r²SCAN+rVV10": 0.25, "optB88-vdW": 0.33, "RPBE": 2.19, "range": "1.94 eV, 241% of their mean size (0.20 eV without RPBE)", "signs": "agree"}, "°C": [200, 300, 400], "log10_Boltzmann_factor": {"rev-vdW-DF2": [-4.8, -3.9, -3.4], "r²SCAN+rVV10": [-2.6, -2.2, -1.9], "optB88-vdW": [-3.5, -2.9, -2.4], "RPBE": [-23.4, -19.3, -16.4], "range": [20.8, 17.1, 14.5], "range_without_RPBE": [2.2, 1.7, 1.5]}}, "in_rev-vdW-DF2": {"bonded": "it lies clear of the slab", "bonded_on_the_clean_face": "Mo to 1 Mo and 2 Si; Br to 1 Si (×4)", "bonds_to_the_slab_Å": "none, and the nearest contact is 4.65 Å", "own_bonds_Å": {"Mo1–Br2": 2.39, "Mo1–Br3": 2.4, "Mo1–Br4": 2.41, "Mo1–Br5": 2.4}, "bader_charge_e": -0.16, "bader_charges_e": {"Mo1": 1.42, "Br2": -0.37, "Br3": -0.4, "Br4": -0.4, "Br5": -0.4}, "work_function_eV": {"the_layer_alone": 4.03, "with_it": 4.64}, "moment_of_the_cell_μB": 2.15, "wavenumbers_cm-1": "9 12 19 22 25 28 40 47 53 54 65 208 289 290 303", "to_the_nearest_spectators_Å": ["Br4–H(l) 2.95", "Br3–H(l) 2.97", "Br5–H(l) 3.02"], "structure_Å": "Mo1 0.00 0.00 4.89; Br2 -0.33 -0.25 7.25; Br3 -1.83 -0.96 3.67; Br4 2.07 -1.11 4.35; Br5 0.07 2.32 4.26; H(l) 1.63 -0.55 1.49; H(l) -0.28 -2.92 2.06; H(l) 2.01 2.66 1.98"}, "notes": ["MoBr4* is bound differently on the clean face (Mo to 1 Mo and 2 Si; Br to 1 Si (×4)), so the two faces' values are of unlike states."], "doubts": ["Some of these results are doubtful; see the notes after them."], "notes_on_the_results": {"doubts": ["MoBr4*, with the layer, moves an atom of the slab by about 0.85 Å, so it doesn't simply lie on the face as that was cut.", "In rev-vdW-DF2 2 of 6 starts of MoBr4* didn't stay as they were. The lowest of those moved an atom of the surface by 2.4 Å, 0.33 eV below the given state, which may be short-lived.", "On PET-MAD 24 of 112 starts of MoBr4* on the clean face broke up, so it may split as it lands. Its state is only the lowest that stayed whole."]}, "run_times": ["a search for a fragment's layers with the learned potential PET-MAD (156 atoms): 6,639 s on 16 vCPUs (AMD EPYC).", "anneals by molecular dynamics, and relaxations with a learned potential, and not DFT (116 atoms): 93 s on one shared H100.", "relaxations with a learned potential, and not DFT, 2 runs (116 to 121 atoms): 1 s each on one shared H100.", "rev-vdW-DF2 relaxation of a slab in our DFT code, 11 runs (116 to 121 atoms): 142 to 615 s each on 16 vCPUs (AMD EPYC, Intel Xeon).", "rev-vdW-DF2 single point on a slab in our DFT code, with a search for lower electronic states, 5 runs (116 atoms): 44 to 711 s each on 16 vCPUs (AMD EPYC, Intel Xeon).", "a search for a fragment's poses with the learned potential PET-MAD (89 atoms): 1,270 s on 16 vCPUs (AMD EPYC).", "a search for a fragment's poses among spectators with the learned potential PET-MAD (121 atoms): 2,987 s on 16 vCPUs (AMD EPYC).", "r²SCAN+rVV10 single point on a slab in our DFT code, with a search for lower electronic states, 2 runs (116 atoms): 89 to 129 s each on 16 vCPUs (AMD EPYC).", "optB88-vdW single point on a slab in our DFT code, with a search for lower electronic states, 2 runs (116 atoms): 40 to 77 s each on 16 vCPUs (AMD EPYC, Intel Xeon).", "RPBE single point on a slab in our DFT code, with a search for lower electronic states, 2 runs (116 atoms): 62 to 132 s each on 16 vCPUs (AMD EPYC, Intel Xeon).", "rev-vdW-DF2 single point on a slab in our DFT code, with a search for lower electronic states, 2 runs (121 atoms): 167 to 333 s each on 32 vCPUs (AMD EPYC, Intel Xeon).", "rev-vdW-DF2 force constants of an adsorbate by finite differences in our DFT code (121 atoms): 1,568 s on 16 vCPUs (Intel Xeon).", "r²SCAN+rVV10 single point on a slab in our DFT code, with a search for lower electronic states, 2 runs (121 atoms): 251 to 306 s each on 32 vCPUs (AMD EPYC).", "optB88-vdW single point on a slab in our DFT code, with a search for lower electronic states, 2 runs (121 atoms): 113 to 146 s each on 32 vCPUs (AMD EPYC).", "RPBE single point on a slab in our DFT code, with a search for lower electronic states, 2 runs (121 atoms): 109 to 133 s each on 32 vCPUs (AMD EPYC).", "rev-vdW-DF2 relaxation with a molecule's height held in our DFT code, with the learned potential PET-MAD choosing the steps (121 atoms): 227 s on 16 vCPUs (AMD EPYC)."]}